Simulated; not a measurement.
{"formula": "Na3AsS4", "space_group": "I-43m", "property": "refractive index and optical absorption", "method": {"name": "r²SCAN by independent particles, moved to HSE06's gap, without excitons, local fields, phonons or spin–orbit coupling", "program": "dft", "known_error": "In our tests on 54 crystals with direct gaps over 1.2 eV, it missed the refractive index measured below the gap by 3% on average, while Abbe numbers were about a quarter too high, and absorption near the edge was often only half the measured."}, "notes": ["The onsets share the error of HSE06's gap. In our tests on 150 semiconductors to which it gave 1 to 4 eV, HSE06 missed the measured gap by 0.3 eV on average, and was up to about 1 eV too narrow in ionic ones.", "The remaining notes are on the crystal's structure and ground state.", "The gap in r²SCAN is typically 20 to 30% too narrow, by our tests."], "caution": "Some of these results are doubtful; see the notes after them.", "values": {"refractive_index_at_long_wavelengths": 2.11, "electronic_permittivity": 4.47, "refractive_index_at_589_nm": 2.2, "abbe_number": null, "onset_of_direct_absorption_at_1_per_μm_eV": 3.63, "onset_above_band_gap_eV": 0.94, "onset_of_direct_absorption_at_10_per_μm_eV": 4.1, "direct_absorption_at_589_nm_per_μm": 0, "efficiency_of_an_ideal_solar_cell_0.5_μm_thick_by_direct_absorption_percent": 1.2}, "structure": {"cell": {"a": 7.045}, "sites": [["Na", "6b", 0, 0.5, 0.5], ["As", "2a", 0, 0, 0], ["S", "8c", 0.1788, 0.1788, 0.1788]], "relaxed_in": "r²SCAN", "starting_structure": "a calculated one, made by putting other elements into a structure from the Materials Project or the Crystallography Open Database and relaxing it with the learned potential PET-OMat"}, "ground_state": {"method": "r²SCAN", "program": "dft", "energy_above_hull_meV_per_atom": 0, "magnetic_order": "none"}, "notes_on_the_results": {"notes": ["Every transition is moved up by 0.75 eV, which makes the least direct gap 2.69 eV, as in HSE06. That is also its band gap.", "The transition across r²SCAN's least direct gap, at H, is forbidden or nearly so: its Kane energy 2|p|²/m is under 0.01 eV. The first transition at that point whose mean Kane energy is 1 eV or more lies 2.64 eV higher.", "Direct absorption that is under 1 per μm, but can still matter in a thick piece, begins at the least direct gap of 2.69 eV.", "Up to 10 eV, the mean ε₂, smoothed by 0.1 eV, has 5 peaks, of which the lowest in energy and the most prominent are 4.8 at 4.6 eV, 9.2 at 6.7 eV, 6.7 at 7.4 eV and 7.6 at 9.2 eV.", "The index rises by 0.0715 from 656 to 486 nm, for an Abbe number of 16.8, which doesn't count, since the crystal absorbs at or near those wavelengths.", "Sunlight (AM1.5G) offers 4.1 mA/cm² above the band gap of 2.69 eV, of which a film 500 nm thick on a mirror, with no reflection at its front, absorbs 0.6. With only the radiative loss of a perfect absorber with that gap, a film's efficiency would be 1.2%."]}, "run_times": {"this_property": ["HSE06 single point with band energies (8 atoms, 4×4×4 k-mesh, bands at 1 k-point): 7 s on 16 vCPUs (AMD EPYC).", "r²SCAN single point with independent-particle optics (8 atoms, 5×5×5 k-mesh, 67 bands, k·p interpolation between the k-points): 31 s on 4 vCPUs (AMD EPYC).", "r²SCAN single point with independent-particle optics (8 atoms, 5×5×5 k-mesh, 1 k-point for the optics, 14 empty bands): 10 s on 4 vCPUs (AMD EPYC).", "Together these used 4.6 vCPU-minutes."]}}